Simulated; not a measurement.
{"formula": "Mg2Pt3Zn2", "space_group": "C2/m", "property": "electric field gradients and quadrupole couplings", "method": {"name": "r²SCAN", "program": "dft", "known_error": "These runs use's own PAW data, which differ from the ground state's."}, "notes": ["The gradients are for atoms at rest. Vzz is the tensor's principal value of largest size. A coupling is the size of eQVzz/h, for the isotope's tabulated quadrupole moment Q (Stone, IAEA, INDC(NDS)-0833, 2021). A site's number counts its element's sites in the structure's order.", "Spin–orbit coupling is left out, which can move the gradients at and beside Pt. In our tests it moved some heavy elements' by next to nothing, and Bi's in Bi₂Se₃ by over half."], "caution": "Some of these results are doubtful; see the notes after them.", "structure": {"cell": {"a": 7.605, "b": 4.405, "c": 7.302, "beta": 111.65}, "sites": [["Mg", "4i", 0.3891, 0, 0.1554], ["Pt", "2a", 0, 0, 0], ["Pt", "4i", 0.2441, 0, 0.7509], ["Zn", "4i", 0.1359, 0, 0.3842]], "relaxed_in": "r²SCAN", "starting_structure": "a calculated one from the Alexandria database"}, "values": {"sites": {"Mg": {"Vzz_1e21_V_per_m2": 1.74, "asymmetry": 0.04, "isotope": "25Mg", "quadrupole_coupling_size_MHz": 8.36, "highest_NQR_line_MHz": 2.51}, "Pt1": {"Vzz_1e21_V_per_m2": -7.52, "asymmetry": 0.17, "Vzz_axis": "towards a neighbouring Zn"}, "Pt2": {"Vzz_1e21_V_per_m2": 3.48, "asymmetry": 0.39, "Vzz_axis": "at 25° to its shortest bond (to Zn)"}, "Zn": {"Vzz_1e21_V_per_m2": -5.23, "asymmetry": 0.1, "isotope": "67Zn", "quadrupole_coupling_size_MHz": 15.4, "highest_NQR_line_MHz": 4.62}}}, "ground_state": {"method": "r²SCAN", "program": "dft", "energy_above_hull_meV_per_atom": 78, "magnetic_order": "none"}, "notes_on_the_results": {"notes": ["By Löwdin's projections in the DFT code, Pt1's d orbitals hold 9.42 electrons, and dxy + dx²−y² − (dxz + dyz)/2 − dz² is +0.05, with z along the axis of Vzz; Pt2's d orbitals hold 9.48 electrons, and dxy + dx²−y² − (dxz + dyz)/2 − dz² is +0.01, with z along the axis of Vzz. These counts move charge from anions to cations, so they compare only between sites with like neighbours, and to about 0.03 electron. A positive imbalance makes Vzz more positive, but uneven p orbitals, which aren't counted, often outweigh it.", "The gradient at Pt1 and Pt2 is what is left of large parts that cancel.", "At Mg and Zn, a coarser mesh of k-points may change the gradient by up to a quarter, or by 0.04 × 10²¹ V/m² where it is small.", "We haven't compared a gradient at Pt1 and Pt2 with measurement, so the known error doesn't cover it."]}, "run_times": {"this_property": ["r²SCAN single point with electric field gradients (7 atoms, 3,610 k-points): 30 s on 16 vCPUs (Intel Xeon).", "r²SCAN single point with electric field gradients on a coarser k-mesh as a check (7 atoms, 1,800 k-points): 59 s on 4 vCPUs (Intel Xeon).", "r²SCAN single point (7 atoms, 726 k-points): 33 s on 4 vCPUs (AMD EPYC).", "Together these used 14 vCPU-minutes."]}}